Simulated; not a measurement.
{"series": "on bare Ir(111): TaL₅ dissociates at its bond to L", "what_changes": "the ligand L", "about": "These values are gathered from the members' own records, and the series may have further members that aren't given here. A pair of members is compared in the methods that have both. The methods disagree on it if two put it in opposite orders, each by more than any stated margin, and it's otherwise too close to tell if one is within that margin. Signs are counted likewise. A percentage is null where the mean size is within the margin. Agreement between methods doesn't show that they're right.", "quantities": [{"quantity": "the barrier from the lowest earlier minimum on the surface to the saddle, in eV", "methods_and_checks": ["Plane-wave PAW DFT on slabs in the DFT code, with no zero-point terms. A learned potential proposed the structures, r²SCAN+rVV10 converged them, and any other method is a single point on those. This sort of step missed our check against measurements. Against 10 barriers from the gas to the dissociation of H₂, CH₄ and NH₃ on elemental metals, derived from experiments, r²SCAN+rVV10 was off by 0.34 eV on average (55% of their mean size), and too low in 9. Of 24 differences over 0.3 eV between those cases, r²SCAN+rVV10 had the right sign in 24, and was off by 0.26 eV (35%) on average. Most of the references are for a rigid face, where ours relaxes. That of H₂ on Ru is on the way in from the gas, where ours is a later saddle. No precursor was checked. RPBE has no dispersion term, so can put a state that dispersion binds, as it does a large adsorbed molecule, far too high. The methods' agreement is therefore also counted without it."], "members": [{"member": "Cl", "r²SCAN+rVV10": 0.23, "rev-vdW-DF2": 0.25, "RPBE": 0.21}, {"member": "NMe₂", "note": "Its own record lists a doubt.", "r²SCAN+rVV10": 0.04, "rev-vdW-DF2": 0.03, "RPBE": -0.01}], "agreement": {"margin": 0.03, "all methods but RPBE": {"on_each_member's_sign": {"agree": 1, "disagree": 0, "too_close_to_tell": 1}, "on_each_pair's_order": {"agree": 1, "disagree": 0}}, "all methods": {"on_each_member's_sign": {"agree": 1, "disagree": 0, "too_close_to_tell": 1}, "on_each_pair's_order": {"agree": 1, "disagree": 0}}, "rev-vdW-DF2 against r²SCAN+rVV10": {"on_each_member's_sign": {"agree": 1, "disagree": 0, "too_close_to_tell": 1}, "on_each_pair's_order": {"agree": 1, "disagree": 0}, "mean_difference": 0.005, "mean_absolute_difference_as_percent_of_the_mean_size": 11.1, "mean_absolute_difference_in_changes_between_members_as_percent_of_their_mean_size": 15.8}, "RPBE against r²SCAN+rVV10": {"on_each_member's_sign": {"agree": 1, "disagree": 0, "too_close_to_tell": 1}, "on_each_pair's_order": {"agree": 1, "disagree": 0}, "mean_difference": -0.035, "mean_absolute_difference_as_percent_of_the_mean_size": 25.9, "mean_absolute_difference_in_changes_between_members_as_percent_of_their_mean_size": 15.8}}}, {"quantity": "the largest rise on the whole way from the reactants to the products, any desorption included, in eV", "methods_and_checks": ["Plane-wave PAW DFT on slabs in the DFT code, with no zero-point terms. A learned potential proposed the structures, r²SCAN+rVV10 converged them, and any other method is a single point on those. This sort of step missed our check against measurements. Against 10 barriers from the gas to the dissociation of H₂, CH₄ and NH₃ on elemental metals, derived from experiments, r²SCAN+rVV10 was off by 0.34 eV on average (55% of their mean size), and too low in 9. Of 24 differences over 0.3 eV between those cases, r²SCAN+rVV10 had the right sign in 24, and was off by 0.26 eV (35%) on average. Most of the references are for a rigid face, where ours relaxes. That of H₂ on Ru is on the way in from the gas, where ours is a later saddle. No precursor was checked. RPBE has no dispersion term, so can put a state that dispersion binds, as it does a large adsorbed molecule, far too high. The methods' agreement is therefore also counted without it."], "members": [{"member": "Cl", "r²SCAN+rVV10": 0.23, "rev-vdW-DF2": 0.25, "RPBE": 0.21}, {"member": "NMe₂", "note": "Its own record lists a doubt.", "r²SCAN+rVV10": 0.04, "rev-vdW-DF2": 0.03, "RPBE": 2.69}], "agreement": {"margin": 0.03, "all methods but RPBE": {"on_each_member's_sign": {"agree": 1, "disagree": 0, "too_close_to_tell": 1}, "on_each_pair's_order": {"agree": 1, "disagree": 0}}, "all methods": {"on_each_member's_sign": {"agree": 1, "disagree": 0, "too_close_to_tell": 1}, "on_each_pair's_order": {"agree": 0, "disagree": 1}}, "rev-vdW-DF2 against r²SCAN+rVV10": {"on_each_member's_sign": {"agree": 1, "disagree": 0, "too_close_to_tell": 1}, "on_each_pair's_order": {"agree": 1, "disagree": 0}, "mean_difference": 0.005, "mean_absolute_difference_as_percent_of_the_mean_size": 11.1, "mean_absolute_difference_in_changes_between_members_as_percent_of_their_mean_size": 15.8}, "RPBE against r²SCAN+rVV10": {"on_each_member's_sign": {"agree": 2, "disagree": 0}, "on_each_pair's_order": {"agree": 0, "disagree": 1}, "mean_difference": 1.31, "mean_absolute_difference_as_percent_of_the_mean_size": 988.9, "mean_absolute_difference_in_changes_between_members_as_percent_of_their_mean_size": 1405.3}}}, {"quantity": "the saddle's energy from the gas, in eV", "methods_and_checks": ["Plane-wave PAW DFT on slabs in the DFT code, with no zero-point terms. A learned potential proposed the structures, r²SCAN+rVV10 converged them, and any other method is a single point on those. This sort of step missed our check against measurements. Against 10 barriers from the gas to the dissociation of H₂, CH₄ and NH₃ on elemental metals, derived from experiments, r²SCAN+rVV10 was off by 0.34 eV on average (55% of their mean size), and too low in 9. Of 24 differences over 0.3 eV between those cases, r²SCAN+rVV10 had the right sign in 24, and was off by 0.26 eV (35%) on average. Most of the references are for a rigid face, where ours relaxes. That of H₂ on Ru is on the way in from the gas, where ours is a later saddle. No precursor was checked. RPBE has no dispersion term, so can put a state that dispersion binds, as it does a large adsorbed molecule, far too high. The methods' agreement is therefore also counted without it."], "members": [{"member": "Cl", "r²SCAN+rVV10": -2.61, "rev-vdW-DF2": -1.98, "RPBE": 0.19}, {"member": "NMe₂", "note": "Its own record lists a doubt.", "r²SCAN+rVV10": -2.11, "rev-vdW-DF2": -1.33, "RPBE": 2.67}], "agreement": {"margin": 0.03, "all methods but RPBE": {"on_each_member's_sign": {"agree": 2, "disagree": 0}, "on_each_pair's_order": {"agree": 1, "disagree": 0}}, "all methods": {"on_each_member's_sign": {"agree": 0, "disagree": 2}, "on_each_pair's_order": {"agree": 1, "disagree": 0}}, "rev-vdW-DF2 against r²SCAN+rVV10": {"on_each_member's_sign": {"agree": 2, "disagree": 0}, "on_each_pair's_order": {"agree": 1, "disagree": 0}, "mean_difference": 0.705, "mean_absolute_difference_as_percent_of_the_mean_size": 29.9, "mean_absolute_difference_in_changes_between_members_as_percent_of_their_mean_size": 30.0}, "RPBE against r²SCAN+rVV10": {"on_each_member's_sign": {"agree": 0, "disagree": 2}, "on_each_pair's_order": {"agree": 1, "disagree": 0}, "mean_difference": 3.79, "mean_absolute_difference_as_percent_of_the_mean_size": 160.6, "mean_absolute_difference_in_changes_between_members_as_percent_of_their_mean_size": 396.0}}}, {"quantity": "the adsorption energy, in eV", "methods_and_checks": ["Plane-wave PAW DFT on slabs in the DFT code, with no zero-point terms. A learned potential proposed the structures, r²SCAN+rVV10 converged them, and any other method is a single point on those. This sort of step missed our check against measurements. Against 10 barriers from the gas to the dissociation of H₂, CH₄ and NH₃ on elemental metals, derived from experiments, r²SCAN+rVV10 was off by 0.34 eV on average (55% of their mean size), and too low in 9. Of 24 differences over 0.3 eV between those cases, r²SCAN+rVV10 had the right sign in 24, and was off by 0.26 eV (35%) on average. Most of the references are for a rigid face, where ours relaxes. That of H₂ on Ru is on the way in from the gas, where ours is a later saddle. No precursor was checked. RPBE has no dispersion term, so can put a state that dispersion binds, as it does a large adsorbed molecule, far too high. The methods' agreement is therefore also counted without it."], "members": [{"member": "Cl", "r²SCAN+rVV10": -2.85, "rev-vdW-DF2": -2.23, "RPBE": -0.02}, {"member": "NMe₂", "note": "Its own record lists a doubt.", "r²SCAN+rVV10": -2.15, "rev-vdW-DF2": -1.36, "RPBE": 2.69}], "agreement": {"margin": 0.03, "all methods but RPBE": {"on_each_member's_sign": {"agree": 2, "disagree": 0}, "on_each_pair's_order": {"agree": 1, "disagree": 0}}, "all methods": {"on_each_member's_sign": {"agree": 0, "disagree": 1, "too_close_to_tell": 1}, "on_each_pair's_order": {"agree": 1, "disagree": 0}}, "rev-vdW-DF2 against r²SCAN+rVV10": {"on_each_member's_sign": {"agree": 2, "disagree": 0}, "on_each_pair's_order": {"agree": 1, "disagree": 0}, "mean_difference": 0.705, "mean_absolute_difference_as_percent_of_the_mean_size": 28.2, "mean_absolute_difference_in_changes_between_members_as_percent_of_their_mean_size": 24.3}, "RPBE against r²SCAN+rVV10": {"on_each_member's_sign": {"agree": 0, "disagree": 1, "too_close_to_tell": 1}, "on_each_pair's_order": {"agree": 1, "disagree": 0}, "mean_difference": 3.83, "mean_absolute_difference_as_percent_of_the_mean_size": 153.4, "mean_absolute_difference_in_changes_between_members_as_percent_of_their_mean_size": 287.1}}}, {"quantity": "the reaction energy, in eV", "methods_and_checks": ["Plane-wave PAW DFT on slabs in the DFT code, with no zero-point terms. A learned potential proposed the structures, r²SCAN+rVV10 converged them, and any other method is a single point on those. This sort of step missed our check against measurements. Against 10 barriers from the gas to the dissociation of H₂, CH₄ and NH₃ on elemental metals, derived from experiments, r²SCAN+rVV10 was off by 0.34 eV on average (55% of their mean size), and too low in 9. Of 24 differences over 0.3 eV between those cases, r²SCAN+rVV10 had the right sign in 24, and was off by 0.26 eV (35%) on average. Most of the references are for a rigid face, where ours relaxes. That of H₂ on Ru is on the way in from the gas, where ours is a later saddle. No precursor was checked. RPBE has no dispersion term, so can put a state that dispersion binds, as it does a large adsorbed molecule, far too high. The methods' agreement is therefore also counted without it."], "members": [{"member": "Cl", "r²SCAN+rVV10": -3.13, "rev-vdW-DF2": -2.41, "RPBE": -0.21}, {"member": "NMe₂", "note": "Its own record lists a doubt.", "r²SCAN+rVV10": -3.23, "rev-vdW-DF2": -2.42, "RPBE": 1.65}], "agreement": {"margin": 0.03, "all methods but RPBE": {"on_each_member's_sign": {"agree": 2, "disagree": 0}, "on_each_pair's_order": {"agree": 0, "disagree": 0, "too_close_to_tell": 1}}, "all methods": {"on_each_member's_sign": {"agree": 1, "disagree": 1}, "on_each_pair's_order": {"agree": 0, "disagree": 1}}, "rev-vdW-DF2 against r²SCAN+rVV10": {"on_each_member's_sign": {"agree": 2, "disagree": 0}, "on_each_pair's_order": {"agree": 0, "disagree": 0, "too_close_to_tell": 1}, "mean_difference": 0.765, "mean_absolute_difference_as_percent_of_the_mean_size": 24.1, "mean_absolute_difference_in_changes_between_members_as_percent_of_their_mean_size": 90.0}, "RPBE against r²SCAN+rVV10": {"on_each_member's_sign": {"agree": 1, "disagree": 1}, "on_each_pair's_order": {"agree": 0, "disagree": 1}, "mean_difference": 3.9, "mean_absolute_difference_as_percent_of_the_mean_size": 122.6, "mean_absolute_difference_in_changes_between_members_as_percent_of_their_mean_size": 1960.0}}}]}